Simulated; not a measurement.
{"formula": "Ca4Au3", "space_group": "R-3m", "property": "electric field gradients and quadrupole couplings", "method": {"name": "r²SCAN", "program": "dft", "known_error": "These runs use's own PAW data, which differ from the ground state's."}, "notes": ["The gradients are for atoms at rest. Vzz is the tensor's principal value of largest size. A coupling is the size of eQVzz/h, for the isotope's tabulated quadrupole moment Q (Stone, IAEA, INDC(NDS)-0833, 2021). A site's number counts its element's sites in the structure's order.", "Spin–orbit coupling is left out, which can move the gradients at and beside Au. In our tests it moved some heavy elements' by next to nothing, and Bi's in Bi₂Se₃ by over half."], "caution": "Some of these results are doubtful; see the notes after them.", "structure": {"cell": {"a": 5.072, "c": 25.044}, "sites": [["Ca", "6c", 0, 0, 0.1244], ["Ca", "6c", 0, 0, 0.3741], ["Au", "3a", 0, 0, 0], ["Au", "6c", 0, 0, 0.2482]], "relaxed_in": "r²SCAN", "starting_structure": "a calculated one from the Alexandria database"}, "values": {"sites": {"Ca1": {"Vzz_1e21_V_per_m2": -1.55, "asymmetry": 0.0, "isotope": "43Ca", "quadrupole_coupling_size_MHz": 1.53, "highest_NQR_line_MHz": 0.327}, "Ca2": {"Vzz_1e21_V_per_m2": 1.6, "asymmetry": 0.0, "isotope": "43Ca", "quadrupole_coupling_size_MHz": 1.58, "highest_NQR_line_MHz": 0.338}, "Au1": {"Vzz_1e21_V_per_m2": -3.16, "asymmetry": 0.0, "Vzz_axis": "along c (towards a neighbouring Ca)", "isotope": "197Au", "quadrupole_coupling_size_MHz": 41.8, "highest_NQR_line_MHz": 20.9}, "Au2": {"Vzz_1e21_V_per_m2": -4.38, "asymmetry": 0.0, "Vzz_axis": "along c (towards a neighbouring Ca)", "isotope": "197Au", "quadrupole_coupling_size_MHz": 57.9, "highest_NQR_line_MHz": 29.0}}}, "ground_state": {"method": "r²SCAN", "program": "dft", "energy_above_hull_meV_per_atom": 58, "magnetic_order": "none"}, "notes_on_the_results": {"notes": ["At Au1, a coarser mesh of k-points changes the gradient by 5%.", "By Löwdin's projections in the DFT code, Au1's d orbitals hold 9.69 electrons, and dxy + dx²−y² − (dxz + dyz)/2 − dz² is 0.00, with z along the axis of Vzz; Au2's d orbitals hold 9.70 electrons, and dxy + dx²−y² − (dxz + dyz)/2 − dz² is 0.00, with z along the axis of Vzz. These counts move charge from anions to cations, so they compare only between sites with like neighbours, and to about 0.03 electron. A positive imbalance makes Vzz more positive, but uneven p orbitals, which aren't counted, often outweigh it.", "The gradient at Au1 and Au2 is less sure than the known error says. Those of linear gold(I) were 11 to 38% too small, and those of square-planar gold(III) up to 1.9 mm/s off, most of all where the measured one is near zero.", "At Ca1 and Ca2, a coarser mesh of k-points may change the gradient by up to a quarter, or by 0.04 × 10²¹ V/m² where it is small."]}, "run_times": {"this_property": ["r²SCAN single point with electric field gradients (7 atoms, 2,048 k-points): 71 s on 4 vCPUs (Intel Xeon).", "r²SCAN single point with electric field gradients on a coarser k-mesh as a check (7 atoms, 1,323 k-points): 40 s on 4 vCPUs (Intel Xeon).", "r²SCAN single point (7 atoms, 500 k-points): 17 s on 4 vCPUs (Intel Xeon).", "Together these used 8.5 vCPU-minutes."]}}